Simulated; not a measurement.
{"formula": "Nb6MoMn", "space_group": "I4/mmm", "property": "surface energy and work function", "of": {"face": "(1 0 0)", "termination": "Nb6MoMn, with Nb6MoMn at 2.29 Å beneath it as cut"}, "method": {"name": "r²SCAN on a slab", "program": "dft", "known_error": "In our r²SCAN tests on four faces of Fe and Ni, work functions were 0.25 to 1.0 eV too low, and Fe's mean surface energy matched measurement; other magnets' are untested."}, "notes": ["The slab was started in the crystal's magnetic order, and no other was tried at the face.", "The surface stress is rough: in our test on one face of a metal, it went from 0.8 to 1.9 N/m with the mesh and the thickness.", "The moments are sizes, for each element's outermost atoms, however deep those lie. Each is within a sphere whose radius is about 0.4 of its atom's shortest bond, so a change in that bond at the face changes the value by that alone.", "The cut breaks 33.7 Nb–Nb (2.82 to 3.25 Å), 6.7 Mo–Mn (3.25 Å), 6.7 Nb–Mn (2.78 Å) and 6.7 Nb–Mo (2.78 Å) bonds per nm², for the two new faces together.", "The slab is bare and stoichiometric. A learned potential (PET-OMat) chose its cut and starting positions, from which r²SCAN relaxed it. A reconstruction may have been missed, and no other thickness was tried.", "The remaining notes are on the crystal's structure and ground state.", "r²SCAN can give a metal moments that are too large, or that the real one lacks, and can choose the wrong order."], "caution": "The crystal's structure or ground state is in some doubt; see the notes after the results.", "structure": {"cell": {"a": 4.591, "c": 12.932}, "sites": [["Nb", "4e", 0, 0, 0.2524], ["Nb", "8g", 0, 0.5, 0.1216], ["Mo", "2a", 0, 0, 0], ["Mn", "2b", 0, 0, 0.5]], "relaxed_in": "r²SCAN", "starting_structure": "a calculated one from the Alexandria database", "slab": {"atoms": 80, "thickness_A": 11.5, "surface_cell": {"a": 9.18, "b": 12.93, "gamma": 90.0}}}, "values": {"surface_energy_J_per_m2": 2.34, "work_function_eV": 4.45, "tensile_surface_stress_averaged_over_directions_N_per_m": 2.6, "outer_atoms_move_out_from_slab_middle_A": {"Nb": -0.04, "Mo": -0.19, "Mn": -0.06}, "moment_within_spheres_of_topmost_atoms_μB": {"Mn": 3.63}, "their_moment_within_spheres_in_the_crystal_μB": {"Mn": 2.93}}, "ground_state": {"method": "r²SCAN", "program": "dft", "energy_above_hull_meV_per_atom": 45, "magnetic_order": "antiferromagnetic"}, "notes_on_the_results": {"notes": ["The remaining notes are on the crystal's structure and ground state.", "Against the structure on which the magnetic orders were first compared, the lowest one's relaxation strains the crystal by up to 1.3%."]}, "run_times": {"this_property": ["The learned potential PET-OMat, first guess at the structure, which DFT may not use (16 atoms): 7 s on 4 vCPUs (Intel Xeon).", "The learned potential PET-OMat, screening and relaxations of candidate slabs, 3 runs (at most 96 atoms): from 64 s (1 face) to 2.4 min (13 faces) on 16 vCPUs, summing to 5.1 min.", "r²SCAN relaxation in a fixed cell, 4 runs (spin-polarised, cell with vacuum): from 4.7 min (32 atoms, 36 k-points, 5 steps) to 19 min (96 atoms, 12 k-points, 6 steps) on 16 vCPUs (Intel Xeon), summing to 41 min.", "r²SCAN relaxation in a fixed cell (96 atoms, 12 k-points, spin-polarised, cell with vacuum, 6 steps): 18 min on 32 vCPUs (Intel Xeon).", "r²SCAN single point, 9 runs (spin-polarised): from 2.8 min (16 atoms, 891 k-points) to 24 min (96 atoms, 24 k-points, cell with vacuum) on 16 vCPUs (Intel Xeon), summing to 80 min.", "Together these used 43 vCPU-hours.", "These runs were for 5 cuts of its faces together."]}}